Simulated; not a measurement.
{"formula": "Eu3S4", "space_group": "I-43d", "property": "relaxed structure and ground state", "method": {"name": "r²SCAN", "program": "VASP 6.6.1", "in_general": "The crystal is relaxed with density functional theory in VASP, a plane-wave PAW code, using r²SCAN, a meta-GGA functional, with spin. DFT starts from a learned potential's guess (PET-MAD or PET-OMat) where that lies near the starting structure, and from the starting structure too where the guess goes far. A few collinear magnetic orders are tried wherever a moment survives, and the relaxation keeps the starting symmetry unless such an order lowers it. All this is at 0 K, for perfectly ordered crystals, without zero-point energy, spin–orbit coupling, a Hubbard U or long-range dispersion forces. VASP gives the energies, forces and stresses, and our own optimiser moves the atoms and the cell, with the stress corrected for the finite cutoff.", "caveats": ["r²SCAN can make the volume of a compound of divalent Eu 5% too small. It also binds trivalent Eu too weakly, by about 0.6 eV for each Eu atom beyond its usual error, in our test against measurement.", "The ground state's runs didn't search the filling of the open d or f shell, so a state of lower energy, perhaps with a gap, may have been missed."]}, "notes": ["r²SCAN can make the volume of a compound of divalent Eu 5% too small. It also binds trivalent Eu too weakly, by about 0.6 eV for each Eu atom beyond its usual error, in our test against measurement."], "values": {"volume_Å3_per_atom": 22.57, "density_g_per_cm3": 6.14, "formation_energy_eV_per_atom": -2.209, "cohesive_energy_eV_per_atom": 4.84, "band_gap_eV": 0.0, "magnetic_order": "ferromagnetic", "net_spin_moment_μB_per_formula_unit": 19.0, "largest_atomic_spin_moment_μB": 6.47}, "structure": {"cell": {"a": 8.582}, "sites": [["Eu", "12a", 0.375, 0, 0.25], ["S", "16c", 0.0722, 0.0722, 0.0722]], "relaxed_in": "r²SCAN", "starting_structure": "a measured one from the Crystallography Open Database", "before_relaxation": {"space_group": "I-43d", "cell": {"a": 8.527}, "sites": [["Eu", "12a", 0.375, 0, 0.25], ["S", "16c", 0.0721, 0.0721, 0.0721]]}}, "measured": ["Measured at an unlisted temperature: a = 8.527 Å (Palazzi and Jaulmes, Materials Research Bulletin 13, 1153, 1978; COD 1525042). The relaxed volume is 1.9% larger. In the measured cell, the relaxed fractional coordinates put every atom within 0.01 Å of its measured place."], "notes_on_the_results": {"notes": ["Relaxed Eu₃S₄: space group I-43d, 14 atoms in the primitive cell, 22.57 Å³ per atom, 6.14 g/cm³", "Neighbours: Eu has 8 S (4 at 2.87 and 4 at 3.08 Å). S has 6 Eu (3 at 2.87 and 3 at 3.08 Å).", "Formation energy: −2.209 eV per atom, from distorted bcc Eu (space group Cmme, antiferromagnetic in r²SCAN) and orthorhombic S₈ (space group Fddd).", "Magnetism: ferromagnetic, with a net moment of 19.00 μB per formula unit (μ₀M = 1.401 T). The pairs that S bridges at over 140° are Eu–S–Eu at 5.88 Å (162°). The moments within atomic spheres, whose radii are about 0.4 of each atom's shortest bond and so grow with it, are Eu 6.47, S −0.18 μB.", "This is the lowest state found from 12 collinear starts (one more did not converge). On the structure relaxed from parallel spins, rougher runs with fewer k-points give the states these energies in meV per Eu, by the share of Eu–Eu pairs that are opposed: parallel, 0; half at 4.01 Å, half at 4.80 Å and half at 5.88 Å, +22; 2/3 at 4.01 Å, none at 4.80 Å and 2/3 at 5.88 Å, +33; half at 4.01 Å, all at 4.80 Å and half at 5.88 Å, +43.", "Band gap (r²SCAN): none, as the valence and conduction bands overlap, by at least 0.14 eV. The density of states at the Fermi level, averaged over about 0.1 eV, is 1.53 per eV per atom. Its spin polarisation is 100%, in favour of the majority spin. It is a half-metal: the minority spin has a gap of 3.33 eV, with the Fermi level 0.55 eV above the gap's lower edge. But r²SCAN puts europium's filled 4f states too high, which often closes a gap, and makes what is said of the two spins unreliable. The electrons here nearly fill whole bands, so the real crystal may well be a semiconductor."], "on_the_method": {"caveats": ["The density of states at the Fermi level, averaged over about 0.1 eV, is 1.53 per eV per atom. Its spin polarisation is 100%, in favour of the majority spin. It is a half-metal: the minority spin has a gap of 3.33 eV, with the Fermi level 0.55 eV above the gap's lower edge. But r²SCAN puts europium's filled 4f states too high, which often closes a gap, and makes what is said of the two spins unreliable."]}}, "run_times": {"this_calculation": ["VASP, r²SCAN single point, 9 runs (14 atoms, spin-polarised, light settings): from 4.6 min (3×3×3 k-mesh) to 33 min (5×5×5 k-mesh) on 4 vCPUs (AMD EPYC), summing to 2.0 h.", "VASP, r²SCAN single point, 7 runs (spin-polarised): from 6.4 min (14 atoms, 6×6×6 k-mesh) to 4.7 h (28 atoms, 54 k-points, light settings) on 16 vCPUs, summing to 7.0 h.", "The learned potential PET-OMat, finite-difference Hessian to precondition DFT's relaxation (14 atoms): 9 s on 4 vCPUs (AMD EPYC).", "VASP, r²SCAN relaxation (14 atoms, 4×4×4 k-mesh, spin-polarised, 4 steps): 15 min on 16 vCPUs (AMD EPYC).", "VASP, r²SCAN single point, unfinished (28 atoms, 64 k-points, spin-polarised, light settings): 6.0 h on 16 vCPUs (AMD EPYC).", "VASP, r²SCAN single point, unfinished (28 atoms, 108 k-points, spin-polarised): 10 h on 32 vCPUs (AMD EPYC).", "VASP, r²SCAN single point with band energies (14 atoms, 6×6×6 k-mesh, bands at 41 k-points, spin-polarised): 19 min on 16 vCPUs (AMD EPYC).", "Together these used 545 vCPU-hours."]}}